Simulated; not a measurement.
{"formula": "HgGa2O4", "space_group": "Fd-3m", "property": "band gap", "method": {"name": "HSE06, without phonons or spin–orbit coupling, but for the values that name the coupling", "program": "dft", "known_error": "In our tests on 31 oxides and halides of Zn, Cd, Ga, In, Ge, Sn or Sb, HSE06's gap was nearly always narrower than the measured one, by 0.55 eV on average."}, "notes": ["HSE06's band edges were sought on its k-mesh, at points where the ground state's bands lie at or near their edges, and where its own levels pointed to a narrower gap. So a place that symmetry doesn't fix is usually taken from those bands, and is only rough.", "The change that spin–orbit coupling makes to the gap is from HSE06 made self-consistent with it.", "Coordinates of k are in the reciprocal axes of the conventional cell."], "caution": "The crystal's structure or ground state is in some doubt; see the notes after the results.", "values": {"band_gap_eV": 2.18, "gap_type": "indirect, but nearly direct", "valence_top_at": "near k = (0.4, 0.4, 0)", "conduction_bottom_at": "Γ", "least_direct_gap_eV": 2.2, "least_direct_gap_at": "Γ", "band_gap_with_spin_orbit_eV": 2.12, "gap_type_with_spin_orbit": "direct, or nearly so", "least_direct_gap_with_spin_orbit_eV": 2.12}, "structure": {"origin_choice": 2, "cell": {"a": 8.693}, "sites": [["Hg", "8a", 0.125, 0.125, 0.125], ["Ga", "16d", 0.5, 0.5, 0.5], ["O", "32e", 0.2702, 0.2702, 0.2702]], "relaxed_in": "r²SCAN", "starting_structure": "a calculated one from the Materials Project"}, "ground_state": {"method": "r²SCAN", "program": "dft", "energy_above_hull_meV_per_atom": 48, "band_gap_eV": 1.16, "band_gap_with_spin_orbit_eV": 1.08, "magnetic_order": "none"}, "notes_on_the_results": {"notes": ["The remaining notes are on the crystal's structure and ground state.", "Another structure of this formula, one from the Materials Project in space group Pnma, lies 16 meV per atom below the crystal."]}, "run_times": {"this_property": ["HSE06 single point with band energies, 2 runs (14 atoms): 10 s (3×3×3 k-mesh, bands at 1 k-point) and 27 s (5×5×5 k-mesh, bands at 5 k-points) on 16 vCPUs.", "HSE06+SOC single point with band energies (14 atoms, 3×3×3 k-mesh, bands at 1 k-point): 60 s on 16 vCPUs (AMD EPYC).", "Together these used 26 vCPU-minutes."]}}